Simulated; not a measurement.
{"formula": "Mg2PtGe", "space_group": "P6_3/mmc", "property": "orbital make-up of the electronic states", "method": {"name": "r²SCAN, with Löwdin's projections of the states", "program": "our DFT code", "known_error": "In our tests on 61 crystals, our DFT code and VASP agreed within 0.05 eV on a centre and 1 point on a share nine times in ten, but another choice of orbitals often changes a share by 10 to 60% of itself, and typically moves a centre by 0.1 eV, or by 0.3 for an early metal's d and 0.7 for a metal's p."}, "notes": ["Our DFT code projects the states on free atoms' orbitals, made orthogonal by Löwdin's method, and our own script averages over energy, so counts and shares are approximate.", "A shell's centre is the mean energy of the middle 80% of its filled states, over all its element's atoms, and its marks are the means around their 10% and 90% points. Its count includes its share of the bonds, so a formally empty shell has one too.", "Energies are from the Fermi level, and states are counted down to −12 eV, or −17 for Ge 4s and Ge 4p. A shell may have gaps between its marks, so its centre is a mean and needn't be a level. Weight in a distant band can pull a mark far out, and the centre too.", "Densities of states are of both spins, and are converged to about 5%, except beside narrow peaks and in dips. Those at the Fermi level are averaged over about 0.1 eV, so beside a steep edge they take in its tail.", "The rest of the states lies in shells that aren't named, such as most elements' outer s, or in no orbital, as between the atoms. Most metals' empty p shells aren't projected on, so their neighbours' counts and shares take in part of that weight.", "These states are calculated without spin–orbit coupling, which would split Pt 5d."], "structure": {"cell": {"a": 4.383, "c": 8.468}, "sites": [["Mg", "4f", "1/3", "2/3", 0.5832], ["Pt", "2c", "1/3", "2/3", 0.25], ["Ge", "2b", 0, 0, 0.25]], "relaxed_in": "r²SCAN", "starting_structure": "a calculated one, made by putting other elements into a structure from the Materials Project or the Crystallography Open Database and relaxing it with the learned potential PET-OMat"}, "values": {"filled_shells": {"Pt 5d": {"electrons_per_atom": 9.2, "centre_eV": -4.53, "lower_mark_eV": -6.0, "upper_mark_eV": -2.8}, "Ge 4s": {"electrons_per_atom": 1.6, "centre_eV": -9.54, "lower_mark_eV": -11.2, "upper_mark_eV": -3.2}, "Ge 4p": {"electrons_per_atom": 3.6, "centre_eV": -4.04, "lower_mark_eV": -6.8, "upper_mark_eV": -1.1}}, "states_at_the_fermi_level_per_eV_per_atom": 0.18, "mean_states_per_eV_per_atom_in_ranges_from_the_fermi_level": {"−1.5 to 0 eV": 0.21, "−0.3 to 0 eV": 0.16, "0 to 0.3 eV": 0.24, "0 to 1.5 eV": 0.32}, "shares_at_the_fermi_level_percent": {"Ge 4p": 45, "Pt 5d": 16, "Ge 4s": 3, "the rest": 36}, "states_at_the_fermi_level_per_eV_per_atom_of_its_element": {"Pt 5d": 0.11, "Ge 4s": 0.023, "Ge 4p": 0.32}}, "ground_state": {"method": "r²SCAN", "program": "our DFT code", "energy_above_hull_meV_per_atom": 11, "magnetic_order": "none"}, "notes_on_the_results": {"notes": ["Within 1.5 eV of the Fermi level the density of states, per eV and atom and averaged over about 0.1 eV, is highest (0.43) at −1.45 eV. Within 1.5 eV of the Fermi level it is lowest (0.14) at −0.70 eV."]}, "run_times": {"this_property": ["Our DFT code, r²SCAN single point with density of states (8 atoms, 405 k-points, 2,312-point k-mesh for the density of states): 26 s on 4 vCPUs (AMD EPYC)."]}}